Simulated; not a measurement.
{"formula": "Ag3TaBr2Cl6", "space_group": "C2/m", "property": "refractive index and optical absorption", "method": {"name": "r²SCAN+rVV10 by independent particles, moved to HSE06's gap, without excitons, local fields, phonons or spin–orbit coupling", "program": "dft", "known_error": "In our tests on 54 crystals with direct gaps over 1.2 eV, it missed the refractive index measured below the gap by 3% on average, while Abbe numbers were about a quarter too high, and absorption near the edge was often only half the measured."}, "notes": ["The onsets share the error of HSE06's gap. In our tests on nine compounds of Cu with an early transition metal, HSE06 was usually too wide, by 0.3 eV on average, and in two such oxides of Ag it was within 0.25.", "Coordinates of k are in the reciprocal axes of the conventional cell.", "The remaining notes are on the crystal's structure and ground state.", "r²SCAN+rVV10 puts Cu's and Ag's filled d levels too high, so such a compound's gap is typically 1 to 2 eV too narrow, and can close."], "caution": "Some of these results are doubtful; see the notes after them.", "structure": {"cell": {"a": 14.534, "b": 7.274, "c": 5.807, "beta": 96.16}, "sites": [["Ag", "2a", 0, 0, 0], ["Ag", "4f", 0.25, 0.25, 0.5], ["Ta", "2d", 0, 0.5, 0.5], ["Br", "4i", 0.1783, 0, 0.2141], ["Cl", "4i", 0.3816, 0, 0.7463], ["Cl", "8j", 0.0791, 0.2683, 0.7289]], "relaxed_in": "r²SCAN+rVV10", "starting_structure": "a calculated one from the Alexandria database"}, "values": {"refractive_index_at_long_wavelengths": 2.22, "electronic_permittivity": 4.91, "refractive_index_at_589_nm": 2.62, "refractive_index_at_589_nm_by_polarisation": {"along c": 2.3, "along b": 2.6, "perpendicular to the bc plane": 2.92}, "birefringence_at_long_wavelengths": 0.219, "birefringence_at_589_nm": 0.622, "abbe_number": null, "onset_of_direct_absorption_at_1_per_μm_eV": 2.25, "onset_above_band_gap_eV": 0.1, "onset_of_direct_absorption_at_10_per_μm_eV": 2.39, "direct_absorption_at_589_nm_per_μm": 0, "efficiency_of_an_ideal_solar_cell_0.5_μm_thick_by_direct_absorption_percent": 16.8}, "ground_state": {"method": "r²SCAN+rVV10", "program": "dft", "energy_above_hull_meV_per_atom": 36, "magnetic_order": "none"}, "notes_on_the_results": {"notes": ["Every transition is moved up by 0.76 eV, which makes the least direct gap 2.21 eV, as in HSE06. The band gap in HSE06 is 2.16 eV, and without phonons nothing is absorbed between the two.", "The transition across r²SCAN+rVV10's least direct gap, at the zone-boundary point k = (1, 0, −0.5), is weak: its Kane energy 2|p|²/m is 0.04 eV, as a mean over polarisations. No transition at that point up to 3.0 eV higher has a mean Kane energy of 1 eV.", "Some polarisation reaches 1 per μm at 2.23 eV, and at 2.32 eV all of them do, a spread of 0.09 eV. The first polarisation lies along b and the last perpendicular to the ab plane, 90° apart.", "Up to 9 eV, the mean ε₂, smoothed by 0.1 eV, has peaks of 6.1 at 2.6 eV, 2.1 at 3.4 eV, 3.4 at 5.8 eV and 4.7 at 8.6 eV.", "The mean index rises by 0.4392 from 656 to 486 nm, for an Abbe number of 3.7, which doesn't count, since the crystal absorbs at or near those wavelengths.", "Sunlight (AM1.5G) offers 11.4 mA/cm² above the band gap of 2.16 eV, of which a film 500 nm thick on a mirror, with no reflection at its front, absorbs 9.8 by direct transitions. With only the radiative loss of a perfect absorber with that gap, a film's efficiency would be 16.8%.", "Spin–orbit coupling, which is left out, narrows the least direct gap by 0.10 eV, and may move the onsets by as much."]}, "run_times": {"this_property": ["HSE06 single point with band energies (12 atoms, 50 k-points, bands at 7 k-points): 33 s on 16 vCPUs (Intel Xeon).", "r²SCAN+rVV10 single point with independent-particle optics (12 atoms, 60 k-points, 124 bands, k·p interpolation between the k-points): 58 s on 4 vCPUs (Intel Xeon).", "r²SCAN+rVV10 single point with independent-particle optics (12 atoms, 60 k-points, 1 k-point for the optics, 24 empty bands): 32 s on 4 vCPUs (Intel Xeon).", "Together these used 15 vCPU-minutes."]}}